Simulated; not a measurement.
{"formula": "ZnSnO3", "space_group": "R3c", "property": "surface energy and band edges", "of": {"face": "(0 0 0 1)", "terminations": ["Sn, with 3 O at 0.98 Å beneath it as cut", "Zn, with 3 O at 0.64 Å beneath it as cut"]}, "method": {"name": "r²SCAN on a slab", "program": "our DFT code"}, "notes": ["The cut breaks 12.5 Sn–O (2.10 Å) and 12.5 Zn–O (2.33 Å) bonds per nm², for the two new faces together.", "The slab's two sides differ, so its energy and stress are their means, and any pair of numbers is in the order of the terminations.", "The slab is bare and stoichiometric. A learned potential (PET-OMat) chose its cut.", "The values leave out spin–orbit coupling.", "The remaining notes are on the crystal's structure and ground state.", "The gap of an oxide of Zn, Cd, In or tetravalent Sn in r²SCAN is often half the real one."], "caution": "Some of these results are doubtful; see the notes after them.", "structure": {"cell": {"a": 5.27, "c": 14.021}, "sites": [["Zn", "6a", 0, 0, 0], ["Sn", "6a", 0, 0, 0.2179], ["O", "18b", 0.0358, 0.3569, 0.2876]], "relaxed_in": "r²SCAN", "starting_structure": "a calculated one from the Materials Project", "slab": {"atoms": 50, "thickness_A": 23.4, "surface_cell": {"a": 5.27, "b": 5.27, "gamma": 120.0}}}, "values": {"mean_surface_energy_J_per_m2": null, "ionisation_energy_eV": null, "electron_affinity_eV": null}, "ground_state": {"method": "r²SCAN", "program": "our DFT code", "energy_above_hull_meV_per_atom": 32, "magnetic_order": "none"}, "notes_on_the_results": {"notes": ["As cut, the slab has an electric field inside, from a polar cut or from charge that passes between its sides, and it wasn't relaxed. Another termination of this face needn't have one. Such a field tilts a slab's levels, and makes its energy depend on its thickness. So its figures are unreliable, and none is given as a value.", "The remaining notes are on the crystal's structure and ground state.", "Only estimates put some other structures of this formula higher, so one may still be lower. They rest partly on a stored DFT result in VASP's r²SCAN+rVV10, shifted by a fit to the scale of our DFT code's r²SCAN, and partly on a structure that a learned potential relaxed, and DFT didn't."], "on_the_method": {"known_error": "None applies, since it gives no value."}}, "run_times": {"this_property": ["The learned potential PET-OMat, first guess at the structure, which DFT may not use (10 atoms): 9 s on 4 vCPUs (AMD EPYC).", "The learned potential PET-OMat, screening and relaxations of candidate slabs, 4 runs (at most 128 atoms): from 68 s (1 face) to 5.6 min (13 faces) on 16 vCPUs, summing to 10 min.", "Our DFT code, r²SCAN relaxation in a fixed cell (40 atoms, 9 k-points, cell with vacuum, 6 steps): 3.6 min on 4 vCPUs (AMD EPYC 9R45).", "Our DFT code, r²SCAN relaxation in a fixed cell, 4 runs (cell with vacuum): from 4.2 min (60 atoms, 9 k-points, 7 steps) to 96 min (100 atoms, 28 k-points, 10 steps) on 16 vCPUs, summing to 1.9 h.", "Our DFT code, r²SCAN single point (40 atoms, 12 k-points, cell with vacuum): 4 s on one H100 GPU.", "Our DFT code, r²SCAN single point, 7 runs: from 6 s (10 atoms, 112 k-points) to 2.0 min (10 atoms, 1,870 k-points) on 4 vCPUs, summing to 4.1 min.", "Our DFT code, r²SCAN single point, 15 runs: from 16 s (50 atoms, 16 k-points, cell with vacuum) to 50 min (100 atoms, 66 k-points, cell with vacuum) on 16 vCPUs, summing to 1.9 h.", "Our DFT code, r²SCAN single point with band energies (60 atoms, 12 k-points, bands at 29 k-points, cell with vacuum): 3.0 min on 16 vCPUs (AMD EPYC).", "Our DFT code, r²SCAN single point with band energies, 2 runs (10 atoms, bands at 1 k-point): 3 s (4×4×4 k-mesh) and 7 s (108 k-points) on 4 vCPUs.", "Our DFT code, HSE06 single point, 3 runs: from 18 s (10 atoms, 108 k-points) to 2.0 h (60 atoms, 12 k-points, cell with vacuum) on 16 vCPUs, summing to 2.1 h.", "Together these used 98 vCPU-hours and 4 s of an H100.", "These runs were for 5 cuts of its faces together."]}}